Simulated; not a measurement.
{"title": "Si₂H₆(g) → Si₂H₅* + H*, at the two atoms of one dimer (bare Si and bare Si) on otherwise Cl-covered Si(001)-2×1", "sort": "dissociative adsorption", "process": "epitaxy on Si from the vapour, or its doping, pretreatment or contamination", "equation": "Si₂H₆(g) → Si₂H₅* + H*", "surface": "Cl-covered Si(001)-2×1: rows of dimers, eight to a cell. Each dangling bond bears Cl, except at the reacting site. The site is the two atoms of one dimer (Si and Si), which are bare. What it costs to uncover a site isn't counted. In the equation, * marks a group on the surface.", "molecules": ["disilane"], "series": [{"series": "dissociative adsorption, as the cover of the other sites changes (reaction: Si₂H₆(g) → Si₂H₅* + H*; crystal: Si; face: (001)-2×1; at the two atoms of one dimer (bare Si and bare Si))", "what_changes": "the cover of the other sites", "here": "Cl"}, {"series": "dissociative adsorption, as the reaction changes (crystal: Si; face: (001)-2×1; cover of the other sites: Cl; at the two atoms of one dimer (bare Si and bare Si))", "what_changes": "the reaction", "here": "Si₂H₆(g) → Si₂H₅* + H*"}, {"series": "dissociative adsorption, as the crystal changes (reaction: Si₂H₆(g) → Si₂H₅* + H*; face: (001)-2×1; cover of the other sites: Cl; site: the two atoms of one dimer)", "what_changes": "the crystal", "here": "Si, at the two atoms of one dimer (bare Si and bare Si)"}], "method": {"slab": "The slab has 7 atomic layers, and was built at the bulk's r²SCAN+rVV10 lattice constants. Its lowest two layers are held, as is the underside's ending of H. The top's reconstruction and cover were chosen, and weren't tested against others. For this record DFT relaxed all but the 64 held atoms of the slab's 158 (Si₁₁₂H₃₂Cl₁₄), in a periodic cell of 15.37 by 15.37 Å at 90° (2.36 nm²) that is 27.5 Å high.", "dft": "Plane-wave PAW DFT in our DFT code, with a cutoff of 510 eV (around which the plane waves fade out), the single k-point (0.25, 0.25), Gaussian smearing of 0.02 eV and a dipole correction. Each gas is one molecule in a box, at the same cutoff. Structures were converged on r²SCAN+rVV10's own forces, to 0.03 eV/Å unless a doubt says otherwise, by our optimiser, in which a learned potential only chooses the next point. Each energy is then a single point with a search for lower electronic states, magnetic ones included. The values in HSE06-D3(BJ), rev-vdW-DF2 and RPBE are such single points on r²SCAN+rVV10's structures, and not those methods' own minima or saddles. RPBE has no dispersion term, so can put a state that dispersion binds, as it does a large adsorbed molecule, far too high.", "search": "Paths were searched with the potential PET-MAD (PET-MAD-S 1.6, learned from r²SCAN without spin), with D3(BJ) added. From 2 choices of reacting atoms it relaxed 111 poses with the bonds half made, tried to climb from 19 of them to saddles, and drove the bonds from 10 other starts, and found 8 paths, repeats included. 6 of the lowest paths were then tried in DFT. The record gives one that runs downhill from the gas if there is one, and otherwise the lowest, preferring those without side reactions. Each saddle has a negative curvature in DFT, and was followed down on both sides. A lower path, or another reaction altogether, may exist. Any barrier between the gas and the path's start wasn't searched for in DFT.", "clusters": "A value “on a cluster” is the slab's in HSE06-D3(BJ), plus the named method's less HSE06-D3(BJ)'s on H18Si11, which is cut from each structure around the reacting atoms, with H on its 12 cut bonds. A gas is its own cluster. Those runs are our DFT code's, all-electron and scalar-relativistic, with the functionals in x2c-TZVPPall with added diffuse functions, and with no counterpoise correction. CCSD(T) is on restricted Hartree–Fock orbitals, with a frozen core and frozen natural orbitals, in x2c-TZVPPall, and MP2 adds the step to x2c-QZVPPall with diffuse functions, without extrapolating. Whatever the cluster leaves out, such as most of a molecule's binding by dispersion, stays the hybrid's. As a test of the cut, the change from r²SCAN+rVV10 to HSE06-D3(BJ) in the barrier differs by 0.00 eV between cluster and slab, or 0% of that value.", "zero_point_terms": "They are harmonic, from the vibrations of 14 atoms at and around the reacting bonds, with all the others held. Each is for r²SCAN+rVV10's own states, and needn't suit a method whose value is between others.", "warnings": "The optimiser's points go through the program's interface for dynamics, which can warn of a trajectory's energy whenever the search jumps to an unrelated structure. A real change of electronic state at a given structure shows against its single point, and is then listed as a doubt."}, "known_errors": ["This sort of step missed our check against measurements. Against 3 measured activation energies of hydrides' and HCl's sticking on Si(001) and Ge(001), with zero-point terms added and the lowest of our mechanisms for each, r²SCAN+rVV10 was off by 0.33 eV on average (98% of their mean size), and too low in each. On the same structures the error was 0.26 eV (77%) in HSE06-D3(BJ), 0.21 eV (62%) in rev-vdW-DF2, 0.19 eV (57%) in RPBE. An apparent activation energy of sticking is only a rough measure of the saddle's energy from the gas.", "In 94 random steps of this kind, a second search with two to four times the tries found a path more than 0.1 eV lower, or one with no barrier, in 6, where barriers averaged 1.0 eV. Six slower ones hadn't ended, and neither search can find a mechanism that wasn't among its routes.", "On our structures, mostly of non-metals, VASP's single points repeated 133 of r²SCAN+rVV10's barriers to 0.008 eV on average (1% of their mean size), and 159 reaction energies to 0.012 eV (1%). A finer k-mesh moved such values by under 0.01 eV on average (under 1%), and by 0.17 eV at most.", "Energies are electronic ones, extrapolated to no smearing, with no zero-point, thermal or entropy terms and no spin–orbit coupling. They hold for this slab and coverage, and the slab's size wasn't varied for this case."], "reacting_bonds": {"site_and_mechanism": "Si₂H₅ goes to a surface Si atom and H to the other", "bonds_to_form": ["Si160–Si11", "H161–Si12"], "bonds_to_break": ["Si160–H161"]}, "outcome": "One saddle was found on the path.", "values": [{"quantity": "barrier", "definition": "The energy of the saddle less that of the adsorbed complex. The path itself starts 0.05 eV above the latter, and no barrier between those two was calculated.", "eV": {"r²SCAN+rVV10": 0.26, "CCSD(T) on a cluster": 0.34, "HSE06-D3(BJ)": 0.24, "rev-vdW-DF2": 0.31, "RPBE": 0.34, "ωB97M-V on a cluster": 0.35}, "agreement": "The slab's 3 methods with dispersion span 0.07 eV, or 27% of r²SCAN+rVV10's value.", "zero_point_term_to_add_eV": {"r²SCAN+rVV10": -0.02}}, {"quantity": "saddle's energy from the gas", "definition": "The energy of the saddle less that of the reactants apart. It's negative where the saddle lies below the gas's level.", "eV": {"r²SCAN+rVV10": -0.44, "CCSD(T) on a cluster": -0.36, "HSE06-D3(BJ)": -0.62, "rev-vdW-DF2": -0.38, "RPBE": 0.33, "ωB97M-V on a cluster": -0.44}, "agreement": "The slab's 3 methods with dispersion agree on the sign, and span 0.24 eV, or 55% of r²SCAN+rVV10's value. RPBE, without dispersion, has the opposite sign to r²SCAN+rVV10.", "zero_point_term_to_add_eV": {"r²SCAN+rVV10": 0.02}}, {"quantity": "reverse barrier", "definition": "The energy of the saddle less that of the path's end.", "eV": {"r²SCAN+rVV10": 2.03, "CCSD(T) on a cluster": 2.13, "HSE06-D3(BJ)": 1.97, "rev-vdW-DF2": 1.87, "RPBE": 1.88, "ωB97M-V on a cluster": 2.08}, "agreement": "The slab's 3 methods with dispersion span 0.16 eV, or 8% of r²SCAN+rVV10's value.", "zero_point_term_to_add_eV": {"r²SCAN+rVV10": -0.05}}, {"quantity": "adsorption energy", "definition": "The energy of the adsorbed complex less that of the reactants apart. It's negative where the gas binds, before it reacts. Only places near the reacting sites were searched.", "eV": {"r²SCAN+rVV10": -0.7, "CCSD(T) on a cluster": -0.7, "HSE06-D3(BJ)": -0.86, "rev-vdW-DF2": -0.69, "RPBE": -0.01, "ωB97M-V on a cluster": -0.79}, "agreement": "The slab's 3 methods with dispersion agree on the sign, and span 0.17 eV, or 24% of r²SCAN+rVV10's value.", "zero_point_term_to_add_eV": {"r²SCAN+rVV10": 0.04}}, {"quantity": "reaction energy", "definition": "The energy of the path's end less that of the reactants apart. It's negative where the step releases energy. The product is the minimum in which this path ends, and may not be the lowest.", "eV": {"r²SCAN+rVV10": -2.47, "CCSD(T) on a cluster": -2.49, "HSE06-D3(BJ)": -2.59, "rev-vdW-DF2": -2.25, "RPBE": -1.55, "ωB97M-V on a cluster": -2.52}, "agreement": "The slab's 3 methods with dispersion agree on the sign, and span 0.34 eV, or 14% of r²SCAN+rVV10's value. RPBE, without dispersion, has the same sign as r²SCAN+rVV10.", "zero_point_term_to_add_eV": {"r²SCAN+rVV10": 0.07}}, {"quantity": "reaction energy to the lowest product found", "definition": "The same equation's energy, to the lowest product of a separate search over sites and conformers, which a learned potential proposed and DFT relaxed. No path to that product was calculated. This case's series take this value. Its route or site, before it relaxed: Si₂H₅ goes to a surface Si atom and H to the other. In it Si11 is bonded to Si160, Si27, Si23 and Si12; Si12 is bonded to H161, Si24, Si28 and Si11; Si160 is bonded to H162, H163, Si159 and Si11; H161 is bonded to Si12.", "eV": {"r²SCAN+rVV10": -2.59, "HSE06-D3(BJ)": -2.74, "rev-vdW-DF2": -2.38, "RPBE": -1.66}, "agreement": "The slab's 3 methods with dispersion agree on the sign, and span 0.36 eV, or 14% of r²SCAN+rVV10's value. RPBE, without dispersion, has the same sign as r²SCAN+rVV10."}], "rate_constants": {"about": "log₁₀ of rates in s⁻¹ over one saddle at one site, by harmonic transition-state theory. Each takes its method's energies, and r²SCAN+rVV10's quantum vibrations of the atoms that the zero-point terms cover, with those under 50 cm⁻¹ raised to that. The spread is that of the methods with dispersion. It isn't the whole error, since tunnelling, other paths, anharmonic motion and the other atoms' entropy are left out. None is given where a barrier is too low for the theory, or from a molecule that the method binds by under 3kT. They haven't been checked against measurements, and aren't rates of growth or etching.", "tables": [{"of": "From the gas over the saddle. It's for a free site and an ideal gas at 1 Torr, and holds while adsorbed molecules mostly desorb again. None is given where they would mostly fill the site.", "rates": [{"celsius": 400, "log10_per_second": {"r²SCAN+rVV10": 4.2, "CCSD(T) on a cluster": 3.6, "HSE06-D3(BJ)": null, "rev-vdW-DF2": 3.7, "RPBE": -1.6, "ωB97M-V on a cluster": 4.1}}, {"celsius": 600, "log10_per_second": {"r²SCAN+rVV10": 3.6, "CCSD(T) on a cluster": 3.1, "HSE06-D3(BJ)": 4.7, "rev-vdW-DF2": 3.2, "RPBE": -0.8, "ωB97M-V on a cluster": 3.6}, "spread_in_decades": 1.6}, {"celsius": 800, "log10_per_second": {"r²SCAN+rVV10": 3.3, "CCSD(T) on a cluster": 2.9, "HSE06-D3(BJ)": 4.2, "rev-vdW-DF2": 3.0, "RPBE": -0.3, "ωB97M-V on a cluster": 3.3}, "spread_in_decades": 1.3}, {"celsius": 1000, "log10_per_second": {"r²SCAN+rVV10": 3.1, "CCSD(T) on a cluster": 2.8, "HSE06-D3(BJ)": 3.8, "rev-vdW-DF2": 2.9, "RPBE": 0.1, "ωB97M-V on a cluster": 3.1}, "spread_in_decades": 1.0}]}, {"of": "From the adsorbed complex over the saddle. The molecule can desorb instead, so this doesn't rank gases by how readily they react.", "rates": [{"celsius": 400, "log10_per_second": {"r²SCAN+rVV10": 10.6, "CCSD(T) on a cluster": 9.9, "HSE06-D3(BJ)": 10.7, "rev-vdW-DF2": 10.2, "RPBE": null, "ωB97M-V on a cluster": 9.9}, "spread_in_decades": 0.8}, {"celsius": 600, "log10_per_second": {"r²SCAN+rVV10": 11.0, "CCSD(T) on a cluster": 10.5, "HSE06-D3(BJ)": 11.1, "rev-vdW-DF2": 10.7, "RPBE": null, "ωB97M-V on a cluster": 10.4}, "spread_in_decades": 0.7}, {"celsius": 800, "log10_per_second": {"r²SCAN+rVV10": 11.3, "CCSD(T) on a cluster": 10.9, "HSE06-D3(BJ)": 11.3, "rev-vdW-DF2": 11.0, "RPBE": null, "ωB97M-V on a cluster": 10.8}, "spread_in_decades": 0.5}, {"celsius": 1000, "log10_per_second": {"r²SCAN+rVV10": 11.5, "CCSD(T) on a cluster": 11.1, "HSE06-D3(BJ)": 11.5, "rev-vdW-DF2": 11.2, "RPBE": null, "ωB97M-V on a cluster": 11.1}, "spread_in_decades": 0.4}]}, {"of": "Backwards from the path's end over the saddle.", "rates": [{"celsius": 400, "log10_per_second": {"r²SCAN+rVV10": -1.8, "CCSD(T) on a cluster": -2.5, "HSE06-D3(BJ)": -1.3, "rev-vdW-DF2": -0.6, "RPBE": -0.7, "ωB97M-V on a cluster": -2.2}, "spread_in_decades": 1.9}, {"celsius": 600, "log10_per_second": {"r²SCAN+rVV10": 1.7, "CCSD(T) on a cluster": 1.1, "HSE06-D3(BJ)": 2.0, "rev-vdW-DF2": 2.6, "RPBE": 2.5, "ωB97M-V on a cluster": 1.3}, "spread_in_decades": 1.5}, {"celsius": 800, "log10_per_second": {"r²SCAN+rVV10": 3.8, "CCSD(T) on a cluster": 3.3, "HSE06-D3(BJ)": 4.1, "rev-vdW-DF2": 4.6, "RPBE": 4.5, "ωB97M-V on a cluster": 3.6}, "spread_in_decades": 1.3}, {"celsius": 1000, "log10_per_second": {"r²SCAN+rVV10": 5.3, "CCSD(T) on a cluster": 4.9, "HSE06-D3(BJ)": 5.5, "rev-vdW-DF2": 5.9, "RPBE": 5.9, "ωB97M-V on a cluster": 5.1}, "spread_in_decades": 1.0}]}]}, "notes": ["HSE06-D3(BJ)'s values, and those on a cluster that build on them, are less sure, since the program warned of the surface before the step and the saddle (dispersion reference change)."], "states": {"about": "All of these are r²SCAN+rVV10's, unless a key names another method. An atom's number is its place in the cell, and a bonded neighbour is any atom within about 1.3 times the sum of the covalent radii, which at a saddle can be a mere contact. Energies count from the surface before the step, with any arriving gas far away. An imaginary wavenumber is from DFT's curvature along a direction that the optimiser's model gave, so its size is a lower limit. Stiff vibrations are the harmonic ones above 1300 cm⁻¹, of the atoms around the reacting bonds alone. Bader's charges are left out where their basins were doubtful, and on a slab with covalent bonds between like atoms, where their signs can mislead. Löwdin's are on another scale, and are too positive by the electrons that their orbitals miss, as their mean shows. A slab's gap and edges are those of the whole thin slab at its k-points, surface states and underside included, so they aren't the material's own. Those points omit Γ, so they can overstate even the slab's gap, and serve only to compare states. Where a molecule has no bound empty level, its LUMO is a state of its box. The dipole is the whole cell's, and is positive where its positive end is on top.", "in_order": [{"state": "the surface before the step", "is": "a minimum", "bonded_neighbours_Å": {"Si11": "Si12 2.30, Si27 2.38, Si23 2.38", "Si12": "Si11 2.30, Si28 2.33, Si24 2.33"}, "loewdin_charges_e": {"Si11": -0.08, "Si12": 0.24, "mean of all atoms": 0.04}, "gap_eV": {"r²SCAN+rVV10": 1.18, "HSE06-D3(BJ)": 1.57}, "band_edges_from_the_vacuum_eV": {"r²SCAN+rVV10": {"highest_filled": -6.08, "lowest_empty": -4.9}, "HSE06-D3(BJ)": {"highest_filled": -6.34, "lowest_empty": -4.77}}, "dipole_e_Å": -1.12}, {"state": "the arriving gas", "is": "a molecule of Si₂H₆", "lengths_Å": {"Si160–H161": 1.48}, "stiff_vibrations_per_cm": [2209, 2214, 2215, 2216, 2224, 2225], "bonded_neighbours_Å": {"Si160": "H163 1.48, H162 1.48, H161 1.48, Si159 2.34", "H161": "Si160 1.48"}, "loewdin_charges_e": {"Si160": 0.4, "H161": -0.07, "mean of all atoms": 0.05}, "homo_lumo_gap_eV": {"r²SCAN+rVV10": 7.19, "HSE06-D3(BJ)": 7.45}}, {"state": "the adsorbed complex", "is": "a minimum off the path, the lowest that was found with the gas whole, which may lie at another site", "energy_eV": -0.7, "lengths_Å": {"Si160–H161": 1.48, "H162–Si11": 1.76, "Si160–Si11": 2.97}, "stiff_vibrations_per_cm": [1728, 2210, 2242, 2249, 2255, 2273], "bonded_neighbours_Å": {"Si11": "H162 1.76, Si23 2.36, Si27 2.36, Si12 2.39", "Si160": "H161 1.48, H163 1.48, H162 1.58, Si159 2.35", "H161": "Si160 1.48", "H162": "Si160 1.58, Si11 1.76"}, "loewdin_charges_e": {"Si11": 0.25, "Si160": 0.51, "H161": -0.04, "H162": -0.07, "mean of all atoms": 0.04}, "gap_eV": {"r²SCAN+rVV10": 1.42, "HSE06-D3(BJ)": 1.83}, "dipole_e_Å": -0.63, "other_bonds_since_the_reactants": "Si11–H162 formed"}, {"state": "the path's start", "is": "a minimum", "energy_eV": -0.65, "lengths_Å": {"Si160–Si11": 3.77, "H161–Si12": 1.74, "Si160–H161": 1.58}}, {"state": "the saddle", "is": "a saddle", "energy_eV": -0.44, "lengths_Å": {"Si160–Si11": 2.92, "H161–Si12": 1.59, "Si160–H161": 1.75}, "angles_deg": {"H161–Si160–Si11": 79, "Si160–H161–Si12": 115}, "imaginary_wavenumber_per_cm": 129, "stiff_vibrations_per_cm": [1733, 2115, 2188, 2246, 2255, 2264], "bonded_neighbours_Å": {"Si11": "Si23 2.38, Si27 2.38, Si12 2.38, Si160 2.92", "Si12": "H161 1.59, Si24 2.35, Si28 2.36, Si11 2.38, Si160 2.81", "Si160": "H162 1.48, H163 1.50, H161 1.75, Si159 2.34, Si12 2.81, Si11 2.92", "H161": "Si12 1.59, Si160 1.75"}, "loewdin_charges_e": {"Si11": -0.18, "Si12": 0.23, "Si160": 0.48, "H161": -0.04, "mean of all atoms": 0.04}, "gap_eV": {"r²SCAN+rVV10": 1.46, "HSE06-D3(BJ)": 1.85}, "dipole_e_Å": -0.78}, {"state": "the path's end", "is": "a minimum", "energy_eV": -2.47, "lengths_Å": {"Si160–Si11": 2.36, "H161–Si12": 1.49, "Si160–H161": 3.21}, "stiff_vibrations_per_cm": [2176, 2184, 2187, 2206, 2231, 2244], "bonded_neighbours_Å": {"Si11": "Si160 2.36, Si23 2.37, Si27 2.37, Si12 2.42", "Si12": "H161 1.49, Si28 2.34, Si24 2.35, Si11 2.42", "Si160": "H162 1.49, H163 1.49, Si159 2.34, Si11 2.36", "H161": "Si12 1.49"}, "loewdin_charges_e": {"Si11": 0.02, "Si12": 0.17, "Si160": 0.25, "H161": -0.03, "mean of all atoms": 0.04}, "gap_eV": {"r²SCAN+rVV10": 1.85, "HSE06-D3(BJ)": 2.31}, "dipole_e_Å": -0.98}]}, "structures": {"about": "Positions in Å of the reacting groups and the atoms that hold them, with the vacuum along +z. The slab is periodic in its plane, so two bonded atoms may be printed a cell apart. The minima and saddles are r²SCAN+rVV10's.", "the path's start": "Si11 8.20 7.67 15.31; Si12 10.52 7.67 14.77; Si23 7.80 5.86 13.80; Si24 11.41 5.75 13.73; Si27 7.81 9.51 13.83; Si28 11.43 9.62 13.78; Si159 10.30 6.49 19.14; Si160 11.10 8.13 17.67; H161 11.38 7.46 16.27; H162 10.13 9.21 17.40; H163 12.45 8.66 17.97; H164 9.81 7.27 20.30; H165 9.20 5.73 18.52; H166 11.42 5.61 19.56", "the saddle": "Si11 8.27 7.67 15.22; Si12 10.61 7.68 14.80; Si23 7.79 5.83 13.79; Si24 11.42 5.74 13.74; Si27 7.80 9.54 13.81; Si28 11.43 9.63 13.76; Si159 8.69 6.74 18.90; Si160 10.01 8.07 17.52; H161 11.17 7.61 16.29; H162 9.60 9.47 17.25; H163 11.34 8.17 18.22; H164 8.85 7.38 20.24; H165 7.27 6.74 18.48; H166 9.26 5.37 18.95", "the path's end": "Si11 8.43 7.68 15.08; Si12 10.85 7.69 14.96; Si23 7.80 5.79 13.80; Si24 11.43 5.77 13.75; Si27 7.80 9.58 13.81; Si28 11.43 9.61 13.74; Si159 6.61 7.35 18.90; Si160 8.42 7.60 17.44; H161 11.43 7.70 16.33; H162 9.17 8.84 17.80; H163 9.34 6.46 17.67; H164 5.77 8.57 18.95; H165 5.79 6.16 18.57; H166 7.25 7.14 20.23"}, "run_times": ["relaxations with the learned potential PET-MAD and D3(BJ) (158 atoms): 107 s on 8 vCPUs (AMD EPYC).", "search for the step's paths with the learned potential PET-MAD and D3(BJ) (166 atoms): 6,318 s on 16 vCPUs (AMD EPYC).", "r²SCAN+rVV10 relaxation in our DFT code, with the learned potential PET-MAD choosing the steps, 7 runs (158 to 166 atoms): 61 to 290 s each on 16 vCPUs (AMD EPYC, Intel Xeon).", "r²SCAN+rVV10 single point in our DFT code, with a search for lower electronic states, 10 runs (158 to 166 atoms): 131 to 261 s each on 16 vCPUs (AMD EPYC, AMD EPYC 9755).", "r²SCAN+rVV10 relaxation of a molecule in our DFT code, with the learned potential PET-MAD choosing the steps (8 atoms): 16 s on 8 vCPUs (AMD EPYC).", "r²SCAN+rVV10 single point of a molecule in our DFT code, with a search for lower electronic states (8 atoms): 25 s on 8 vCPUs (AMD EPYC).", "r²SCAN+rVV10 search for saddles and their ends in our DFT code, with the learned potential PET-MAD choosing the steps (166 atoms): 2,574 s on 16 vCPUs (AMD EPYC).", "search for the lowest product with the learned potential PET-MAD and D3(BJ) (166 atoms): 404 s on 16 vCPUs (Intel Xeon).", "rev-vdW-DF2 single point in our DFT code, with a search for lower electronic states, 2 runs (158 to 166 atoms): 73 to 245 s each on 16 vCPUs (AMD EPYC, AMD EPYC 9755).", "RPBE single point in our DFT code, with a search for lower electronic states, 2 runs (158 to 166 atoms): 58 to 59 s each on 16 vCPUs (AMD EPYC).", "HSE06-D3(BJ) single point in our DFT code, with a search for lower electronic states (166 atoms): 25 s on one H100.", "ωB97M-V single point in our DFT code, with a search for lower electronic states (166 atoms): 77 s on one H100.", "rev-vdW-DF2 single point of a molecule in our DFT code, with a search for lower electronic states (8 atoms): 11 s on 8 vCPUs (AMD EPYC).", "RPBE single point of a molecule in our DFT code, with a search for lower electronic states (8 atoms): 6 s on 8 vCPUs (AMD EPYC).", "HSE06-D3(BJ) single point of a molecule in our DFT code, with a search for lower electronic states (8 atoms): 13 s on 8 vCPUs (AMD EPYC).", "HSE06-D3(BJ) single point in our DFT code, with a search for lower electronic states (158 atoms): 27 s on one H200.", "rev-vdW-DF2 single points on 3 structures in our DFT code, with a search for lower electronic states (166 atoms): 378 s on 16 vCPUs (AMD EPYC).", "RPBE single points on 3 structures in our DFT code, with a search for lower electronic states (166 atoms): 290 s on 16 vCPUs (AMD EPYC).", "HSE06-D3(BJ) single points on 3 structures in our DFT code, with a search for lower electronic states (166 atoms): 72 s on one H200.", "r²SCAN+rVV10 force constants by finite differences in our DFT code, 4 runs (158 to 166 atoms): 429 to 1,468 s each on 16 vCPUs (AMD EPYC).", "r²SCAN+rVV10 force constants by finite differences in our DFT code (8 atoms): 80 s on 8 vCPUs (AMD EPYC).", "single points of a molecule or a capped cluster in HSE06-D3(BJ), ωB97M-V, r²SCAN+rVV10, in a triple-zeta basis, in our DFT code, 5 runs (8 to 29 atoms): 5 to 56 s each on 8 vCPUs (AMD EPYC, Intel Xeon).", "CCSD(T) of a molecule or a capped cluster in a triple-zeta basis, with MP2 in a quadruple-zeta one, in our DFT code, 4 runs (21 to 29 atoms): 105 to 265 s each on 32 vCPUs (AMD EPYC).", "CCSD(T) of a molecule or a capped cluster in a triple-zeta basis, with MP2 in a quadruple-zeta one, in our DFT code (8 atoms): 6 s on 8 vCPUs (AMD EPYC)."]}